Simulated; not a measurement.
{"formula": "RbNaMnCl4", "space_group": "P2_1/m", "property": "band gap", "method": {"name": "HSE06, without phonons or spin–orbit coupling", "program": "dft"}, "notes": ["Excitations within a partly filled d shell can absorb light far below this gap.", "Coordinates of k are in the reciprocal axes of the conventional cell.", "The remaining notes are on the crystal's structure and ground state.", "r²SCAN+U+rVV10 can choose the wrong magnetic order, or give one to a crystal that really has none."], "structure": {"cell": {"a": 6.776, "b": 6.932, "c": 8.673, "beta": 107.19}, "sites": [["Rb", "2e", 0.239, 0.25, 0.0523], ["Na", "2e", 0.2127, 0.25, 0.5527], ["Mn", "2e", 0.7618, 0.25, 0.6671], ["Cl", "2e", 0.5264, 0.25, 0.4099], ["Cl", "2e", 0.5819, 0.25, 0.8608], ["Cl", "4f", -0.0072, 0.496, 0.2843]], "relaxed_in": "r²SCAN+U+rVV10 (U = 1.7 eV on Mn)", "starting_structure": "a calculated one from the Alexandria database"}, "values": {"band_gap_eV": 5.25, "gap_type": "indirect, but nearly direct", "valence_top_at": "zone-boundary point k = (0.5, 0, 0)", "conduction_bottom_at": "Γ", "least_direct_gap_eV": 5.26, "least_direct_gap_at": "Γ", "sizes_of_the_largest_moments_within_atomic_spheres_μB": {"Mn": 4.3}}, "ground_state": {"method": "r²SCAN+U+rVV10", "program": "dft", "energy_above_hull_meV_per_atom": 78, "band_gap_eV": 4.51, "magnetic_order": "antiferromagnetic"}, "notes_on_the_results": {"on_the_method": {"known_error": "We have no test on such salts of divalent manganese, and in our tests on ten ionic halides without moments, to which it gave 4 to 6 eV, HSE06 was 1.1 to 2.6 eV narrower than the measured band gap."}}, "run_times": {"this_property": ["HSE06 single point with band energies (14 atoms, 18 k-points, bands at 7 k-points, spin-polarised): 51 s on 16 vCPUs (Intel Xeon)."]}}